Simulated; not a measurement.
{"series": "Guests making the same hops into vacancies of amorphous Zr₄₁Si₁₁N₄₈, in which only the guest changes", "guest": "Hf", "host": "amorphous Zr₄₁Si₁₁N₄₈", "what": "One Hf atom on a site of Zr, hopping into a vacancy of that site's element beside it. A real glass needn't diffuse by vacancies, which can close up, above all when it's warm.", "method": "Plane-wave PAW DFT in our DFT code, in neutral cells at the host's own lattice, with a Gaussian smearing of 0.1 eV and no vibrational terms. r²SCAN relaxed the atoms to about 0.025 eV/Å, and ran climbing-image elastic bands to 0.06, at the one k-point (¼, ¼, ¼) and without the program's default test that a top has only one unstable direction. Its energies are single points with a search for lower electronic states, on a shifted 2×2×2 mesh, with a smooth cutoff centred on 510 eV, and are extrapolated to no smearing. PBEsol and RPBE have the same structures, scaled to the host's volume in that functional, with no relaxation or search of their own, so a very low barrier can come out negative. They start from r²SCAN's state, or for a foreign guest from V to Ni afresh, with a moment on it.", "search": "The learned potential PET-MAD-S 1.6 tried 24 random vacancies, each with up to three of its nearest like atoms. 19 stayed open at both ends of a hop with a barrier, and each took its easiest such hop. r²SCAN ran 11 of them for the host's own atom, and these are among those that it confirmed. So they aren't a fair sample of all its sites, and probably favour that atom over a guest. A guest starts from that atom's band. The potential also relaxed three bowed paths for it, and r²SCAN ran the lowest that went another way, if that was about as low. Other neighbours' hops, and the vacancy's way back round the guest, weren't tried.", "definitions": "The substitution energy is that of exchanging a host atom for the guest, with both elements as reservoirs. It and the binding count from any lower state to which the host relaxed once its atom was put back (host_settled_by_eV). A vacancy's formation energy is against its own element too. The binding is positive where the guest makes the vacancy cheaper to form. The barrier is the path's top over its start. The activation over the host's own atom is the guest's barrier, less that atom's on the same hop and less the binding. An element's reference is its crystal, relaxed in each functional: hexagonal close-packed Hf; hexagonal close-packed Zr. A rate is (kT/h) exp(−barrier/kT), with that prefactor assumed, for a guest that is already at the start. It ignores the hop back, and so is no rate of diffusion. Neighbours lie within 0.45 Å of the sum of the two covalent radii. Charges and volumes are Bader's, and are null where the program warned of unstable basins at or beside the guest, and for Be, whose charges proved erratic. Moments are Hirshfeld's, and in a host that is otherwise no magnet a small one on the cell alone may be an artefact. atoms_near lists those within 3.6 Å of the guest, by their x, y and z from it in Å. band is at the one k-point, and gives each image's distance of the guest from its start in Å, and its energy in eV. Of the other bands, an unfinished one was usually stopped as too high, so its top is no saddle, and one to no well ends under 0.05 eV below its top. band's_warnings are the program's own codes. estimated_change_at_a_relaxed_volume_eV comes from the pressures and the bulk modulus, and isn't included in any value.", "lab_check": "This sort of host hasn't been checked. In metallic glasses, changes between guests in the main method's mean activation over the host's own atom missed those in measured activation energies of diffusion by 105% of their size.", "known_errors": "Sites differ, and one guest's barriers in one host scatter by a median 60% of their mean. A missed path leaves a barrier too high. Twice as many bowed paths from another seed moved 48 barriers by a mean of 0.000 eV (0.0% of their mean size). Going from the one k-point to the mesh moved 1309 barriers of voids and vacancies by a mean of 0.05 eV (5% of their mean size), and a 3×3×3 mesh then moved 16 voids' barriers by a mean of 0.02 eV (1% of their mean size). VASP's r²SCAN, on the same structures, differed from 23 barriers by a mean of 0.005 eV (0.5% of their mean size). The test of a top's order left 13 voids' barriers unchanged, 12 of them in metallic glasses. Three more, in trial cells of nitrides, gave no comparison, as the repeat found a lower start. No larger cell was tried.", "the_host": {"cells": "3 periodic cells with no surface, chosen from four or five for a low energy and no strong Bragg peak, though so small a cell can be partly ordered or demixed. Learned potentials quenched them from the melt (NEP89, under 1 GPa, at about 100 and 500 K/ps; PET-MAD-S 1.6 at about 200 K/ps), with springs to keep hot anions from pairing. The learned PET-MAD-S 1.6 annealed each briefly and kept whichever of 430 or more local disturbances, swaps of unlike atoms among them, lowered it, and r²SCAN relaxed it to about zero stress. Such a glass can still settle further, and a deposited film can be more porous, less pure or crystalline.", "atoms_in_a_cell": {"N": 54, "Si": 12, "Zr": 46}, "in_r²SCAN_without_spin": {"density_g_cm3": 5.44, "one_cell's_rough_bulk_modulus_GPa": 140, "states_at_the_Fermi_level_per_eV_and_atom": 0.15}}, "over_the_hops": {"on_Zr_sites": {"substitution_energy_eV": {"count": 4, "mean": {"r²SCAN": -0.12, "PBEsol": -0.06, "RPBE": -0.05}, "r²SCAN's_range": [-0.17, -0.03], "r²SCAN's_standard_error": 0.03, "methods'_agreement_beyond_0.05_eV": {"on_each_member's_sign": {"agree": 2, "disagree": 0, "too_close_to_tell": 2}, "on_each_pair's_order": {"agree": 2, "disagree": 0, "too_close_to_tell": 4}}}, "binding_to_the_vacancy_eV": {"count": 4, "mean": {"r²SCAN": -0.03, "PBEsol": 0.0, "RPBE": 0.0}, "r²SCAN's_range": [-0.1, 0.02], "r²SCAN's_standard_error": 0.03, "methods'_agreement_beyond_0.05_eV": {"on_each_member's_sign": {"agree": 0, "disagree": 0, "too_close_to_tell": 4}, "on_each_pair's_order": {"agree": 1, "disagree": 0, "too_close_to_tell": 5}}}, "barrier_eV": {"count": 4, "mean": {"r²SCAN": 2.15, "PBEsol": 2.2, "RPBE": 1.98}, "r²SCAN's_range": [0.46, 3.13], "r²SCAN's_standard_error": 0.59, "methods'_agreement_beyond_0.05_eV": {"on_each_member's_sign": {"agree": 4, "disagree": 0}, "on_each_pair's_order": {"agree": 6, "disagree": 0}}}, "activation_over_the_host's_own_atom_eV": {"count": 4, "mean": {"r²SCAN": 0.21, "PBEsol": 0.17, "RPBE": 0.15}, "r²SCAN's_range": [0.18, 0.28], "r²SCAN's_standard_error": 0.02, "methods'_agreement_beyond_0.05_eV": {"on_each_member's_sign": {"agree": 4, "disagree": 0}, "on_each_pair's_order": {"agree": 3, "disagree": 0, "too_close_to_tell": 3}}}}}, "hops": [{"hop": 1, "cell": 1, "between_sites_of": "Zr", "barrier_eV": {"r²SCAN": 2.8, "PBEsol": 2.9, "RPBE": 2.63}, "end_over_start_eV": {"r²SCAN": 1.59, "PBEsol": 1.82, "RPBE": 1.6}, "substitution_energy_eV": {"r²SCAN": -0.03, "PBEsol": -0.01, "RPBE": 0.01}, "binding_to_the_vacancy_eV": {"r²SCAN": -0.01, "PBEsol": -0.01, "RPBE": 0.0}, "activation_over_the_host's_own_atom_eV": {"r²SCAN": 0.19, "PBEsol": 0.13, "RPBE": 0.11}, "barrier_of_the_host's_own_atom_eV": {"r²SCAN": 2.61, "PBEsol": 2.78, "RPBE": 2.51}, "vacancy's_formation_energy_with_no_guest_eV": {"r²SCAN": 1.91, "PBEsol": 2.04, "RPBE": 1.53}, "log10_of_the_hop's_rate_per_s": {"100 °C": {"r²SCAN": -24.9, "PBEsol": -26.3, "RPBE": -22.6, "spread": 3.7}, "400 °C": {"r²SCAN": -7.8, "PBEsol": -8.6, "RPBE": -6.5, "spread": 2.1}}, "in_r²SCAN": {"with_no_vacancy": {"distance_from_the_site_Å": 0.0, "neighbours": {"N": {"count": 4, "shortest_Å": 2.07, "mean_Å": 2.2}, "Si": {"count": 1, "shortest_Å": 2.56, "mean_Å": 2.56}, "Zr": {"count": 9, "shortest_Å": 3.1, "mean_Å": 3.4}}, "charge_e": 2.01, "volume_Å³": 13.0, "moment_μB": 0.0}, "at_the_start": {"neighbours": {"N": {"count": 4, "shortest_Å": 2.08, "mean_Å": 2.19}, "Si": {"count": 1, "shortest_Å": 2.59, "mean_Å": 2.59}, "Zr": {"count": 8, "shortest_Å": 3.16, "mean_Å": 3.44}}, "charge_e": 2.11, "volume_Å³": 13.2, "moment_μB": 0.0, "atoms_near": "N 1.39 1.35 -0.76; N -0.26 -0.66 1.96; N 1.32 -1.82 -0.19; N -1.80 1.43 0.44; Si -1.78 -1.43 -1.22; Zr -1.40 1.34 2.50; Zr 0.33 -2.79 1.45; Zr -0.76 -0.01 -3.37; Zr -3.10 1.06 -1.21; Zr 0.31 -3.04 -1.70; Zr -2.48 -1.57 1.98; Zr 2.60 2.40 0.55"}, "at_the_top": {"neighbours": {"N": {"count": 2, "shortest_Å": 2.02, "mean_Å": 2.05}, "Si": {"count": 2, "shortest_Å": 2.88, "mean_Å": 2.97}, "Zr": {"count": 6, "shortest_Å": 3.06, "mean_Å": 3.35}}, "charge_e": 1.45, "volume_Å³": 20.0, "moment_μB": 0.0, "atoms_near": "N 1.93 0.14 -0.58; N -1.79 -0.29 1.01; Si 0.05 2.12 1.95; Zr -2.86 -0.71 -0.82; Si -1.03 -2.86 -0.43; Zr -0.98 -0.48 2.99; Zr -0.44 -1.70 -2.82; Zr 3.14 0.57 1.05; N 0.05 -2.33 2.52; Zr -2.70 1.65 1.37"}, "moving_most_across_the_top": "the guest", "at_the_end": {"neighbours": {"N": {"count": 3, "shortest_Å": 1.99, "mean_Å": 2.11}, "Si": {"count": 2, "shortest_Å": 2.79, "mean_Å": 2.86}, "Zr": {"count": 8, "shortest_Å": 3.24, "mean_Å": 3.48}}, "charge_e": 1.72, "volume_Å³": 16.5, "moment_μB": 0.0}, "jump_Å": 2.72, "neighbours_left_behind": 6, "other_atoms_that_moved_over_1_Å": [], "band": [[0.0, 0.0], [0.2, 0.18], [0.7, 0.9], [1.2, 2.13], [1.9, 2.79], [2.4, 2.32], [2.8, 1.77], [2.7, 1.63]], "moved_with_spin": false, "rise_in_the_cell's_pressure_from_start_to_top_GPa": 0.7, "estimated_change_at_a_relaxed_volume_eV": {"barrier": 0.01}}}, {"hop": 2, "cell": 2, "between_sites_of": "Zr", "barrier_eV": {"r²SCAN": 2.22, "PBEsol": 2.36, "RPBE": 1.91}, "end_over_start_eV": {"r²SCAN": 1.38, "PBEsol": 1.47, "RPBE": 1.24}, "substitution_energy_eV": {"r²SCAN": -0.17, "PBEsol": -0.11, "RPBE": -0.08}, "binding_to_the_vacancy_eV": {"r²SCAN": -0.01, "PBEsol": 0.02, "RPBE": 0.02}, "activation_over_the_host's_own_atom_eV": {"r²SCAN": 0.18, "PBEsol": 0.14, "RPBE": 0.11}, "barrier_of_the_host's_own_atom_eV": {"r²SCAN": 2.05, "PBEsol": 2.2, "RPBE": 1.78}, "vacancy's_formation_energy_with_no_guest_eV": {"r²SCAN": 2.21, "PBEsol": 2.77, "RPBE": 2.02}, "log10_of_the_hop's_rate_per_s": {"100 °C": {"r²SCAN": -17.0, "PBEsol": -18.9, "RPBE": -13.0, "spread": 5.9}, "400 °C": {"r²SCAN": -3.4, "PBEsol": -4.5, "RPBE": -1.2, "spread": 3.3}}, "in_r²SCAN": {"with_no_vacancy": {"distance_from_the_site_Å": 0.0, "neighbours": {"N": {"count": 5, "shortest_Å": 2.1, "mean_Å": 2.15}, "Si": {"count": 1, "shortest_Å": 2.95, "mean_Å": 2.95}, "Zr": {"count": 9, "shortest_Å": 3.07, "mean_Å": 3.33}}, "charge_e": 2.19, "volume_Å³": 11.1, "moment_μB": 0.0, "cell's_moment_μB": 0.3}, "at_the_start": {"neighbours": {"N": {"count": 5, "shortest_Å": 2.07, "mean_Å": 2.16}, "Si": {"count": 1, "shortest_Å": 2.92, "mean_Å": 2.92}, "Zr": {"count": 9, "shortest_Å": 3.12, "mean_Å": 3.43}}, "charge_e": 2.27, "volume_Å³": 11.3, "moment_μB": 0.0, "atoms_near": "N 0.81 -1.53 -1.13; N -0.32 -0.73 1.98; N 1.87 0.51 0.96; N -1.51 1.57 0.19; N 0.78 1.31 -1.66; Si -2.27 -1.10 -1.48; Zr -1.22 1.13 2.64; Zr -1.43 1.81 -2.13; Zr 2.77 1.27 -0.79; Zr 1.73 -1.43 2.22; Zr 1.04 -0.38 -3.05"}, "at_the_top": {"neighbours": {"N": {"count": 4, "shortest_Å": 1.99, "mean_Å": 2.25}, "Si": {"count": 1, "shortest_Å": 2.59, "mean_Å": 2.59}, "Zr": {"count": 10, "shortest_Å": 3.17, "mean_Å": 3.56}}, "charge_e": 2.18, "volume_Å³": 13.0, "moment_μB": 0.0, "atoms_near": "N 1.49 -0.66 -1.15; N 0.37 -0.01 1.97; N -0.80 2.07 0.13; Si -1.95 -0.10 -1.70; N -0.52 -2.73 -0.24; N 2.53 1.51 1.16; Zr -0.41 2.02 2.40; N 1.48 2.25 -1.84; Zr 0.63 -2.48 -2.05; Zr 2.51 -0.38 2.23; Zr -3.02 1.64 0.29; Zr -0.67 2.66 -2.10; Zr 1.76 0.50 -3.04"}, "moving_most_across_the_top": "the guest", "at_the_end": {"neighbours": {"N": {"count": 5, "shortest_Å": 2.08, "mean_Å": 2.16}, "Zr": {"count": 8, "shortest_Å": 3.04, "mean_Å": 3.33}}, "charge_e": 2.32, "volume_Å³": 11.7, "moment_μB": 0.0}, "jump_Å": 2.82, "neighbours_left_behind": 10, "other_atoms_that_moved_over_1_Å": [], "band": [[0.0, 0.0], [0.1, 0.36], [0.3, 0.82], [0.6, 1.57], [1.2, 2.3], [1.7, 1.9], [2.0, 1.64], [2.3, 1.58], [2.6, 1.66], [2.8, 1.46]], "moved_with_spin": false, "rise_in_the_cell's_pressure_from_start_to_top_GPa": 0.55, "estimated_change_at_a_relaxed_volume_eV": {"barrier": 0.02}}}, {"hop": 3, "cell": 2, "between_sites_of": "Zr", "barrier_eV": {"r²SCAN": 0.46, "PBEsol": 0.41, "RPBE": 0.51}, "end_over_start_eV": {"r²SCAN": -2.25, "PBEsol": -2.19, "RPBE": -1.86}, "substitution_energy_eV": {"r²SCAN": -0.14, "PBEsol": -0.05, "RPBE": -0.05}, "binding_to_the_vacancy_eV": {"r²SCAN": -0.1, "PBEsol": -0.04, "RPBE": -0.04}, "activation_over_the_host's_own_atom_eV": {"r²SCAN": 0.18, "PBEsol": 0.13, "RPBE": 0.1}, "barrier_of_the_host's_own_atom_eV": {"r²SCAN": 0.39, "PBEsol": 0.32, "RPBE": 0.45}, "vacancy's_formation_energy_with_no_guest_eV": {"r²SCAN": 4.47, "PBEsol": 4.95, "RPBE": 3.87}, "log10_of_the_hop's_rate_per_s": {"100 °C": {"r²SCAN": 6.7, "PBEsol": 7.3, "RPBE": 5.9, "spread": 1.4}, "400 °C": {"r²SCAN": 9.7, "PBEsol": 10.0, "RPBE": 9.3, "spread": 0.7}}, "in_r²SCAN": {"with_no_vacancy": {"distance_from_the_site_Å": 0.0, "neighbours": {"N": {"count": 5, "shortest_Å": 2.03, "mean_Å": 2.16}, "Zr": {"count": 9, "shortest_Å": 3.04, "mean_Å": 3.27}}, "charge_e": 2.23, "volume_Å³": 11.5, "moment_μB": 0.0, "cell's_moment_μB": 0.4}, "at_the_start": {"neighbours": {"N": {"count": 4, "shortest_Å": 1.99, "mean_Å": 2.11}, "Zr": {"count": 8, "shortest_Å": 3.13, "mean_Å": 3.32}}, "charge_e": 2.18, "volume_Å³": 12.9, "moment_μB": 0.0, "atoms_near": "N -0.62 -0.64 1.78; N 2.02 -0.41 0.40; N 0.11 2.01 0.80; N -0.17 -1.37 -1.70; N 1.30 1.61 -2.18; Zr -0.50 1.30 2.80; Zr 1.41 -2.06 2.01; Zr 2.26 1.87 1.29; Zr -2.28 -0.98 -2.05; Zr 2.03 -2.22 -1.18; N 0.85 -3.17 0.24; Zr 0.59 -0.06 -3.25; Zr 0.50 3.13 -1.02"}, "at_the_top": {"neighbours": {"N": {"count": 5, "shortest_Å": 2.05, "mean_Å": 2.24}, "Zr": {"count": 7, "shortest_Å": 3.05, "mean_Å": 3.41}}, "charge_e": 2.28, "volume_Å³": 13.0, "moment_μB": 0.0, "atoms_near": "N -0.61 0.99 1.69; N 1.22 -1.64 0.21; N 0.48 -0.24 -2.07; N 2.17 0.85 0.32; N -2.35 -0.57 -0.92; Zr -1.72 0.73 -2.41; Zr 2.68 -0.87 -1.24; Zr 2.33 -0.64 1.97; N -2.04 -1.57 2.18; Si -2.73 2.06 -0.01; Zr -0.80 -0.19 3.38"}, "moving_most_across_the_top": "the guest", "at_the_end": {"neighbours": {"N": {"count": 6, "shortest_Å": 2.13, "mean_Å": 2.25}, "Zr": {"count": 9, "shortest_Å": 3.12, "mean_Å": 3.42}}, "charge_e": 2.4, "volume_Å³": 11.5, "moment_μB": 0.0}, "jump_Å": 2.52, "neighbours_left_behind": 7, "other_atoms_that_moved_over_1_Å": [], "band": [[0.0, 0.0], [0.1, 0.05], [0.4, 0.2], [0.7, 0.3], [0.9, 0.28], [1.2, 0.22], [1.6, 0.42], [2.1, -0.27], [2.4, -1.45], [2.5, -2.06], [2.5, -2.31]], "moved_with_spin": false, "rise_in_the_cell's_pressure_from_start_to_top_GPa": -0.93, "estimated_change_at_a_relaxed_volume_eV": {"barrier": 0.0}}}, {"hop": 4, "cell": 3, "between_sites_of": "Zr", "barrier_eV": {"r²SCAN": 3.13, "PBEsol": 3.11, "RPBE": 2.86}, "end_over_start_eV": {"r²SCAN": -0.12, "PBEsol": -0.04, "RPBE": 0.02}, "substitution_energy_eV": {"r²SCAN": -0.11, "PBEsol": -0.08, "RPBE": -0.08}, "binding_to_the_vacancy_eV": {"r²SCAN": 0.02, "PBEsol": 0.02, "RPBE": 0.01}, "activation_over_the_host's_own_atom_eV": {"r²SCAN": 0.28, "PBEsol": 0.27, "RPBE": 0.28}, "barrier_of_the_host's_own_atom_eV": {"r²SCAN": 2.83, "PBEsol": 2.83, "RPBE": 2.58}, "vacancy's_formation_energy_with_no_guest_eV": {"r²SCAN": 5.22, "PBEsol": 5.4, "RPBE": 4.23}, "log10_of_the_hop's_rate_per_s": {"100 °C": {"r²SCAN": -29.4, "PBEsol": -29.2, "RPBE": -25.7, "spread": 3.7}, "400 °C": {"r²SCAN": -10.3, "PBEsol": -10.2, "RPBE": -8.3, "spread": 2.0}}, "in_r²SCAN": {"with_no_vacancy": {"distance_from_the_site_Å": 0.0, "neighbours": {"N": {"count": 5, "shortest_Å": 2.02, "mean_Å": 2.16}, "Zr": {"count": 10, "shortest_Å": 3.21, "mean_Å": 3.59}}, "charge_e": 2.37, "volume_Å³": 12.5, "moment_μB": 0.0}, "at_the_start": {"neighbours": {"N": {"count": 5, "shortest_Å": 1.99, "mean_Å": 2.17}, "Zr": {"count": 10, "shortest_Å": 3.17, "mean_Å": 3.62}}, "charge_e": 2.35, "volume_Å³": 12.7, "moment_μB": 0.0, "atoms_near": "N 0.51 1.21 1.50; N 1.30 -1.38 0.73; N -1.79 -0.49 0.98; N 0.89 0.98 -1.70; N -1.51 -0.73 -1.94; Zr 1.39 -0.31 2.84; Zr -3.00 -1.05 -0.47; Zr -1.02 1.17 -3.04"}, "at_the_top": {"neighbours": {"N": {"count": 3, "shortest_Å": 1.92, "mean_Å": 1.98}, "Si": {"count": 1, "shortest_Å": 3.03, "mean_Å": 3.03}, "Zr": {"count": 5, "shortest_Å": 3.33, "mean_Å": 3.53}}, "charge_e": 2.32, "volume_Å³": 15.2, "moment_μB": 0.0, "atoms_near": "N 1.80 0.06 0.66; N -0.69 -1.82 -0.05; N -1.23 1.64 -0.39; Si -2.83 0.94 -0.53; Zr 0.18 3.31 -0.30; Zr -1.88 -2.41 -1.55; N 2.07 -0.02 -2.82; N -3.29 0.50 1.10; N -3.19 -0.56 -1.41; N -1.22 -1.50 2.97"}, "moving_most_across_the_top": "the guest", "at_the_end": {"neighbours": {"N": {"count": 6, "shortest_Å": 2.06, "mean_Å": 2.26}, "Si": {"count": 2, "shortest_Å": 3.02, "mean_Å": 3.12}, "Zr": {"count": 10, "shortest_Å": 3.27, "mean_Å": 3.71}}, "charge_e": 2.46, "volume_Å³": 11.5, "moment_μB": 0.0}, "jump_Å": 3.31, "neighbours_left_behind": 9, "other_atoms_that_moved_over_1_Å": [], "band": [[0.0, 0.0], [0.0, 0.18], [0.1, 0.35], [0.5, 0.96], [1.0, 1.4], [1.1, 1.58], [1.3, 1.69], [2.0, 3.13], [2.7, 1.05], [3.2, -0.02], [3.3, -0.1]], "moved_with_spin": false, "rise_in_the_cell's_pressure_from_start_to_top_GPa": 0.31, "estimated_change_at_a_relaxed_volume_eV": {"barrier": -0.04}}}], "run_times": ["r²SCAN relaxations and elastic bands in our DFT code, for a hop into a vacancy, 4 runs (111 atoms): 23 to 46 s each on one H200.", "searches for lower electronic states, and single points in r²SCAN, PBEsol and RPBE, in our DFT code, 7 runs (111 to 112 atoms): 25 to 129 s each on one H200.", "a search for paths on the learned potential PET-MAD-S 1.6, 4 runs (111 atoms): 513 to 997 s each on 4 vCPUs (AMD EPYC, Intel Xeon).", "r²SCAN relaxations and elastic bands in our DFT code, for a hop into a vacancy, 4 runs (111 atoms): 24 to 35 s each on one H100.", "searches for lower electronic states, and single points in r²SCAN, PBEsol and RPBE, in our DFT code, 8 runs (111 to 112 atoms): 31 to 103 s each on one H100.", "r²SCAN relaxations in our DFT code, of a guest on the host's site, 4 runs (112 atoms): 105 to 163 s each on 8 vCPUs (AMD EPYC 9755).", "r²SCAN relaxation of an element's crystal in our DFT code, 2 runs (2 atoms): 12 to 15 s each on 8 vCPUs (AMD EPYC).", "PBEsol relaxation of an element's crystal in our DFT code, 2 runs (2 atoms): 8 to 10 s each on 8 vCPUs (AMD EPYC).", "RPBE relaxation of an element's crystal in our DFT code, 2 runs (2 atoms): 9 to 11 s each on 8 vCPUs (AMD EPYC)."]}